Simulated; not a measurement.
{"formula": "Dy3S2Cl5", "space_group": "Pnma", "property": "orbital make-up of the electronic states", "method": {"name": "r²SCAN, with Löwdin's projections of the states", "program": "our DFT code", "known_error": "In our tests on 61 crystals, our DFT code and VASP agreed within 0.05 eV on a centre and 1 point on a share nine times in ten, but another choice of orbitals often changes a share by 10 to 60% of itself, and typically moves a centre by 0.1 eV, or by 0.3 for an early metal's d and 0.7 for a metal's p."}, "notes": ["Our DFT code projects the states on free atoms' orbitals, made orthogonal by Löwdin's method, and our own script averages over energy, so counts and shares are approximate.", "A shell's centre is the mean energy of the middle 80% of its filled states, over all its element's atoms, and its marks are the means around their 10% and 90% points. Its count includes its share of the bonds, so a formally empty shell has one too.", "Energies are from the valence-band top, and states are counted down to −17 eV. A shell may have gaps between its marks, so its centre is a mean and needn't be a level. Weight in a distant band can pull a mark far out, and the centre too.", "The shares of the highest filled and the lowest empty state are means over any states that are degenerate with them. Those within 0.3 eV can differ, since a flatter band nearby can outweigh that state.", "The rest of the states lies in shells that aren't named, such as most elements' outer s, or in no orbital, as between the atoms. Most metals' empty p shells aren't projected on, so their neighbours' counts and shares take in part of that weight.", "The d shell of Dy is wide enough to take in part of the neighbours' states, so its weight in the filled states can be too high.", "The remaining notes are on the crystal's structure and ground state.", "Dy is calculated as trivalent, with its 4f electrons held in the core, so their moment and levels are left out. Its PAW file is pslibrary's, regenerated with an added f projector that was set by agreement with VASP.", "The gap in r²SCAN is usually too narrow, but the 4f levels that are left out, above all Pr's and Tb's, can really lie inside a wide gap, and make the real one narrower still."], "structure": {"cell": {"a": 6.793, "b": 21.653, "c": 6.339}, "sites": [["Dy", "4c", 0.0395, 0.25, 0.0506], ["Dy", "8d", 0.1221, 0.0975, 0.4507], ["S", "8d", 0.1693, 0.6721, 0.6899], ["Cl", "4c", 0.1857, 0.25, 0.6549], ["Cl", "8d", 0.0371, 0.6166, 0.1643], ["Cl", "8d", 0.1695, 0.5196, 0.6748]], "relaxed_in": "r²SCAN", "starting_structure": "a calculated one from the Materials Project"}, "values": {"filled_shells": {"Dy 5d": {"electrons_per_atom": 1.7, "centre_eV": null, "lower_mark_eV": null, "upper_mark_eV": -0.7}, "S 3p": {"electrons_per_atom": 4.7, "centre_eV": -1.27, "lower_mark_eV": -3.2, "upper_mark_eV": -0.3}, "Cl 3p": {"electrons_per_atom": 5.4, "centre_eV": -2.75, "lower_mark_eV": -4.1, "upper_mark_eV": -1.4}}, "shares_within_0.3_eV_of_the_valence_band_top_percent": {"S 3p": 76, "Cl 3p": 13, "Dy 5d": 9, "the rest": 3}, "shares_within_0.3_eV_of_the_conduction_band_bottom_percent": {"Dy 5d": 86, "Cl 3p": 4, "S 3p": 1, "the rest": 9}, "shares_of_the_highest_filled_state_percent": {"S 3p": 80, "Cl 3p": 11, "Dy 5d": 7, "the rest": 2}, "shares_of_the_lowest_empty_state_percent": {"Dy 5d": 85, "Cl 3p": 2, "S 3p": 1, "the rest": 12}}, "ground_state": {"method": "r²SCAN", "program": "our DFT code", "energy_above_hull_meV_per_atom": 6, "magnetic_order_without_4f_moments": "none"}, "notes_on_the_results": {"notes": ["Part of Dy 5d lies far down, among the s bands, which pull its lower mark down to −13.1 eV, and can pull its centre too, which comes out at −3.76 eV, so neither is given as a value."]}, "run_times": {"this_property": ["Our DFT code, r²SCAN single point with density of states (40 atoms, 48 k-points, 216-point k-mesh for the density of states): 2.1 min on 16 vCPUs (AMD EPYC)."]}}